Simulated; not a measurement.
{"title": "HF splitting its H–F bond over Ga and AsH, with a second HF as the proton's relay, on GaAs(110), with one OH on each top Ga and one H on each top As", "sort": "an etchant's dissociation", "process": "chemical etching, by neutral molecules or atoms in a vacuum, with no ions, light or solvent", "equation": "*Ga + *AsH + HF(g) + HF(g) → *Ga–F + *AsH–H + HF(g)", "notation": "A star marks an atom that is bound to the rest of the solid, a dot a dangling bond, and (g) one molecule or atom in the gas.", "surface": "GaAs(110), with one OH on each top Ga and one H on each top As.", "molecules": ["HF, hydrogen fluoride"], "series": [{"series": "A molecule parts over two of the surface's atoms (the etchant: HF; the surface: GaAs(110), with one OH on each top Ga and one H on each top As; the atoms to which its halves are drawn: Ga and AsH)", "what_changes": "the proton's relay", "here": "HF"}, {"series": "A molecule parts over two of the surface's atoms (the etchant: HF; the proton's relay: HF; the atoms to which its halves are drawn: a cation and AsH)", "what_changes": "the surface and its site", "here": "GaAs(110), with one OH on each top Ga and one H on each top As; Ga and AsH"}], "method": {"slab": "The slab was cut from the bulk crystal, with 5 atomic layers and the same ending on its back. That and the lowest 2 atomic layers are held. The best arrangements from annealing with the learned potential PET-MAD-S were at most 0.01 eV lower in DFT. For this record DFT relaxed all but the 42 held atoms of the slab's 96 (Ga₃₀As₃₀H₂₄O₁₂), in a periodic cell of 11.98 by 11.30 Å at 90° (1.35 nm²) that is 25 Å high.", "dft": "Plane-wave PAW DFT, with a cutoff of 570 eV (around which the plane waves fade out), a 2×2 mesh of k-points shifted from Γ by 0.5 and 0.5 of a step, Gaussian smearing of 0.01 eV and a dipole correction. Each gas is one molecule in a box, at the same cutoff. Structures were converged on r²SCAN+rVV10's own forces, to 0.03 eV/Å unless a doubt says otherwise, by our optimiser, in which a learned potential only chooses the next point. Each energy is then a single point with a search for lower electronic states, magnetic ones included. The values in HSE06-D3(BJ), rev-vdW-DF2, RPBE and ωB97M-V are such single points on r²SCAN+rVV10's structures, and not those methods' own minima or saddles. RPBE has no dispersion term, so can put a state that dispersion binds, as it does a large adsorbed molecule, far too high.", "search": "Paths were searched with the potential PET-MAD (PET-MAD-S 1.6, learned from r²SCAN without spin), with D3(BJ) added. From 3 choices of reacting atoms it relaxed 192 poses with the bonds half made, tried to climb from 28 of them to saddles, and drove the bonds from 16 other starts, and found 9 paths, repeats included. 3 of the lowest paths were then tried in DFT. The record gives one that runs downhill from the gas if there is one, and otherwise the lowest, preferring those without side reactions. Each saddle has a negative curvature in DFT, and was followed down on both sides. A lower path, or another reaction altogether, may exist. Any barrier between the gas and the path's start wasn't searched for in DFT. Beside those counts, a second search from 32 new starts, with another learned potential, offered DFT no further path. The lowest product was also sought by a second search, from new starts.", "zero_point_terms": "They are harmonic, from the vibrations of 14 atoms at and around the reacting bonds, with all the others held.", "warnings": "The optimiser's points go through the program's interface for dynamics, which can warn of a trajectory's energy whenever the search jumps to an unrelated structure. A real change of electronic state at a given structure shows against its single point, and is then listed as a doubt."}, "known_errors": ["This sort of step hasn't been checked against measurements. Where 17 saddles from the same search were set against experiments, mostly for small molecules on silicon and metals, r²SCAN+rVV10's energy from the gas was off by 0.38 eV on average (70% of their mean size), and too low in 16.", "In a random 44 steps with a whole barrier, a harder search from another seed moved that by a mean 0.04 eV (3%), and lowered no highest saddle by over 0.05 eV, but in two it found only a barrier 0.3 or 0.5 eV (5 or 48%) higher. Of eight with a partial or stray path, it lowered one by 1.05 eV (75% of those barriers' mean). Of 11 with no barrier, it gave a saddle in one. ", "Energies are electronic ones, extrapolated to no smearing, with no zero-point, thermal or entropy terms and no spin–orbit coupling. They hold for this slab and coverage, and the slab's size wasn't varied for this case."], "reacting_bonds": {"mechanism_searched": "The molecule's F goes to Ga. Its H goes to AsH. The proton goes by way of a second HF, which takes it and gives up one of its own.", "site_and_mechanism": "over two bonded atoms", "bonds_to_form": ["Ga49–F97", "F99–H98", "As59–H100"], "bonds_to_break": ["F97–H98", "F99–H100"]}, "outcome": "Two saddles were found on the path. The step's largest rise is from the adsorbed complex to the products apart.", "values": [{"quantity": "barrier", "definition": "The energy of saddle 2 less that of the adsorbed complex. It's the path's largest rise from a minimum to a later saddle. The path itself starts 0.31 eV above the latter, and no barrier between those two was calculated.", "eV": {"r²SCAN+rVV10": 2.49, "HSE06-D3(BJ)": 2.7, "rev-vdW-DF2": 2.33, "RPBE": 2.35, "ωB97M-V": 2.55}, "agreement": "The slab's 4 methods with dispersion span 0.37 eV, or 15% of r²SCAN+rVV10's value.", "zero_point_term_to_add_eV": {"r²SCAN+rVV10": -0.11}}, {"quantity": "saddle's energy from the gas", "definition": "The energy of saddle 2 less that of the reactants apart. It's negative where the saddle lies below the gas's level.", "eV": {"r²SCAN+rVV10": 0.63, "HSE06-D3(BJ)": 0.95, "rev-vdW-DF2": 0.6, "RPBE": 1.3, "ωB97M-V": 0.89}, "agreement": "The slab's 4 methods with dispersion agree on the sign, and span 0.35 eV, or 56% of r²SCAN+rVV10's value. RPBE, without dispersion, has the same sign as r²SCAN+rVV10.", "zero_point_term_to_add_eV": {"r²SCAN+rVV10": 0.04}}, {"quantity": "reverse barrier", "definition": "The energy of saddle 1 less that of intermediate 1. It's the largest such rise on the way back from the path's end.", "eV": {"r²SCAN+rVV10": 0.97, "HSE06-D3(BJ)": 0.96, "rev-vdW-DF2": 0.85, "RPBE": 0.64, "ωB97M-V": 1.06}, "agreement": "The slab's 4 methods with dispersion span 0.21 eV, or 22% of r²SCAN+rVV10's value.", "zero_point_term_to_add_eV": {"r²SCAN+rVV10": -0.08}}, {"quantity": "largest rise", "definition": "Each method's own largest rise from one state to a later one, between the reactants and the products, among the states that it calculated. In r²SCAN+rVV10 it's from the adsorbed complex to the products apart. In r²SCAN+rVV10 its surface after the step lies 1.00 eV above the lowest product found, so a better way to the gas may need up to that much less.", "eV": {"r²SCAN+rVV10": 2.62, "HSE06-D3(BJ)": 2.85, "rev-vdW-DF2": 2.42, "RPBE": 2.35, "ωB97M-V": 2.55}, "agreement": "The slab's 4 methods with dispersion span 0.43 eV, or 16% of r²SCAN+rVV10's value.", "zero_point_term_to_add_eV": {"r²SCAN+rVV10": -0.14}}, {"quantity": "adsorption energy", "definition": "The energy of the adsorbed complex less that of the reactants apart. It's negative where the gas binds, before it reacts. Only places near the reacting sites were searched.", "eV": {"r²SCAN+rVV10": -1.86, "HSE06-D3(BJ)": -1.75, "rev-vdW-DF2": -1.74, "RPBE": -1.05, "ωB97M-V": -1.66}, "agreement": "The slab's 4 methods with dispersion agree on the sign, and span 0.20 eV, or 11% of r²SCAN+rVV10's value. RPBE, without dispersion, has the same sign as r²SCAN+rVV10.", "zero_point_term_to_add_eV": {"r²SCAN+rVV10": 0.15}}, {"quantity": "reaction energy", "definition": "The energy of the products apart less that of the reactants apart. It's negative where the step releases energy. The surface after was relaxed from this path's end, and may not be in its lowest form.", "eV": {"r²SCAN+rVV10": 0.76, "HSE06-D3(BJ)": 1.1, "rev-vdW-DF2": 0.68, "RPBE": 1.05, "ωB97M-V": 0.89}, "agreement": "The slab's 4 methods with dispersion agree on the sign, and span 0.42 eV, or 55% of r²SCAN+rVV10's value. RPBE, without dispersion, has the same sign as r²SCAN+rVV10.", "zero_point_term_to_add_eV": {"r²SCAN+rVV10": 0.01}}, {"quantity": "reaction energy to the lowest product found", "definition": "The same equation's energy, to the lowest product of a separate search over sites and conformers, which a learned potential proposed and DFT relaxed. No path to that product was calculated. This case's series take this value. Its route or site: over two bonded atoms. In it Ga37 is bonded to F97, As31, As47 and As43; As60 is bonded to H78, H100, Ga50 and Ga54; F97 is bonded to Ga37; H100 is bonded to As60. In the lowest product F97 lies 2.0 Å under As60, where it may not get directly from the gas.", "eV": {"r²SCAN+rVV10": -0.23, "HSE06-D3(BJ)": 0.11, "rev-vdW-DF2": -0.12, "RPBE": 0.24, "ωB97M-V": -0.14}, "agreement": "The slab's 4 methods with dispersion disagree on the sign, and span 0.34 eV, or 148% of r²SCAN+rVV10's value. RPBE, without dispersion, has the opposite sign to r²SCAN+rVV10."}, {"quantity": "reaction energy before anything leaves", "definition": "The energy of the path's end less that of the reactants apart.", "eV": {"r²SCAN+rVV10": 0.21, "HSE06-D3(BJ)": 0.55, "rev-vdW-DF2": 0.24, "RPBE": 0.92, "ωB97M-V": 0.42}, "agreement": "The slab's 4 methods with dispersion agree on the sign, and span 0.34 eV, or 162% of r²SCAN+rVV10's value. RPBE, without dispersion, has the same sign as r²SCAN+rVV10.", "zero_point_term_to_add_eV": {"r²SCAN+rVV10": 0.08}}, {"quantity": "desorption energy of what leaves", "definition": "The energy of the products apart less that of the path's end. It includes the surface's relaxation afterwards, and no barrier to it was searched for. In r²SCAN+rVV10 its surface after the step lies 1.00 eV above the lowest product found, so a better way to the gas may need up to that much less.", "eV": {"r²SCAN+rVV10": 0.55, "HSE06-D3(BJ)": 0.54, "rev-vdW-DF2": 0.45, "RPBE": 0.13, "ωB97M-V": 0.47}, "agreement": "The slab's 4 methods with dispersion agree on the sign, and span 0.10 eV, or 18% of r²SCAN+rVV10's value. RPBE, without dispersion, has the same sign as r²SCAN+rVV10.", "zero_point_term_to_add_eV": {"r²SCAN+rVV10": -0.07}}], "rate_constants": {"about": "log₁₀ of rates in s⁻¹ over one saddle at one site, by harmonic transition-state theory. Each takes its method's energies, and r²SCAN+rVV10's quantum vibrations of the atoms that the zero-point terms cover, with those under 50 cm⁻¹ raised to that. The spread is that of the methods with dispersion. It isn't the whole error, since tunnelling, other paths, anharmonic motion and the other atoms' entropy are left out. None is given where a barrier is too low for the theory, or from a molecule that the method binds by under 3kT. They haven't been checked against measurements, and aren't rates of growth or etching.", "tables": [{"of": "From the adsorbed complex over saddle 2. The molecule can desorb instead, so this doesn't rank gases by how readily they react. The products lie above this saddle, so the whole step can be far slower.", "rates": [{"celsius": 25, "log10_per_second": {"r²SCAN+rVV10": -27.5, "HSE06-D3(BJ)": -31.1, "rev-vdW-DF2": -24.8, "RPBE": -25.0, "ωB97M-V": -28.5}, "spread_in_decades": 6.3}, {"celsius": 250, "log10_per_second": {"r²SCAN+rVV10": -10.0, "HSE06-D3(BJ)": -12.0, "rev-vdW-DF2": -8.5, "RPBE": -8.6, "ωB97M-V": -10.6}, "spread_in_decades": 3.5}, {"celsius": 600, "log10_per_second": {"r²SCAN+rVV10": -0.7, "HSE06-D3(BJ)": -1.9, "rev-vdW-DF2": 0.2, "RPBE": 0.2, "ωB97M-V": -1.0}, "spread_in_decades": 2.1}]}, {"of": "Backwards from intermediate 1 over saddle 1. The molecule can desorb instead, so this doesn't rank gases by how readily they react.", "rates": [{"celsius": 25, "log10_per_second": {"r²SCAN+rVV10": -2.4, "HSE06-D3(BJ)": -2.1, "rev-vdW-DF2": -0.2, "RPBE": 3.2, "ωB97M-V": -3.8}, "spread_in_decades": 3.6}, {"celsius": 250, "log10_per_second": {"r²SCAN+rVV10": 4.2, "HSE06-D3(BJ)": 4.4, "rev-vdW-DF2": 5.4, "RPBE": 7.4, "ωB97M-V": 3.4}, "spread_in_decades": 2.0}, {"celsius": 600, "log10_per_second": {"r²SCAN+rVV10": 7.8, "HSE06-D3(BJ)": 7.9, "rev-vdW-DF2": 8.5, "RPBE": 9.7, "ωB97M-V": 7.3}, "spread_in_decades": 1.2}]}]}, "states": {"about": "All of these are r²SCAN+rVV10's, unless a key names another method. An atom's number is its place in the cell, and a bonded neighbour is any atom within about 1.3 times the sum of the covalent radii, which at a saddle can be a mere contact. Energies count from the surface before the step, with any arriving gas far away. An imaginary wavenumber is from DFT's curvature along a direction that the optimiser's model gave, so its size is a lower limit. Stiff vibrations are the harmonic ones above 1300 cm⁻¹, of the atoms around the reacting bonds alone. A slab's gap and edges are those of the whole thin slab at its k-points, surface states and underside included, so they aren't the material's own. Those points omit Γ, so they can overstate even the slab's gap, and serve only to compare states. Where a molecule has no bound empty level, its LUMO is a state of its box. The dipole is the whole cell's, and is positive where its positive end is on top.", "in_order": [{"state": "the surface before the step", "is": "a minimum", "stiff_vibrations_per_cm": [2224, 2226, 3815], "bonded_neighbours_Å": {"Ga49": "O61 1.81, As59 2.44, As55 2.44, As43 2.45", "As59": "H77 1.50, Ga49 2.44, Ga53 2.44, Ga38 2.45"}, "bader_charges_e": {"Ga49": 1.15, "As59": -0.32}, "gap_eV": {"r²SCAN+rVV10": 2.64, "HSE06-D3(BJ)": 3.11}, "band_edges_from_the_vacuum_eV": {"r²SCAN+rVV10": {"highest_filled": -5.56, "lowest_empty": -2.92}, "HSE06-D3(BJ)": {"highest_filled": -5.82, "lowest_empty": -2.71}}, "dipole_e_Å": 0.0}, {"state": "the first arriving gas", "is": "a molecule of HF", "lengths_Å": {"F97–H98": 0.92}, "stiff_vibrations_per_cm": [4095], "bonded_neighbours_Å": {"F97": "H98 0.92", "H98": "F97 0.92"}, "bader_charges_e": {"F97": -0.72, "H98": 0.72}, "homo_lumo_gap_eV": {"r²SCAN+rVV10": 9.73, "HSE06-D3(BJ)": 10.74}}, {"state": "the second arriving gas", "is": "a molecule of HF", "lengths_Å": {"F99–H100": 0.92}, "stiff_vibrations_per_cm": [4095], "bonded_neighbours_Å": {"F99": "H100 0.92", "H100": "F99 0.92"}, "bader_charges_e": {"F99": -0.72, "H100": 0.72}, "homo_lumo_gap_eV": {"r²SCAN+rVV10": 9.73, "HSE06-D3(BJ)": 10.74}}, {"state": "the adsorbed complex", "is": "a minimum off the path, the lowest that was found with the gas whole, which may lie at another site", "energy_eV": -1.86, "lengths_Å": {"F99–H98": 3.61, "F97–H98": 1.01, "F99–H100": 1.01, "H100–O61": 1.38, "H98–O69": 1.39}, "stiff_vibrations_per_cm": [2232, 2243, 2331, 2382, 3616], "bonded_neighbours_Å": {"O61": "H62 0.97, Ga49 1.84", "O69": "H70 0.98, Ga53 1.83", "F97": "H98 1.01", "H98": "F97 1.01", "F99": "H100 1.01", "H100": "F99 1.01"}, "bader_charges_e": {"O61": -1.27, "O69": -1.29, "F97": -0.8, "H98": 0.72, "F99": -0.79, "H100": 0.73, "sum over the atoms from the gas": -0.14}, "gap_eV": {"r²SCAN+rVV10": 2.63, "HSE06-D3(BJ)": 3.11}, "dipole_e_Å": -0.34}, {"state": "the path's start", "is": "a minimum", "energy_eV": -1.55, "lengths_Å": {"Ga49–F97": 5.06, "F99–H98": 1.47, "As59–H100": 4.21, "F97–H98": 0.97, "F99–H100": 1.14}, "other_bonds_since_the_reactants": "O71–H100 formed"}, {"state": "saddle 1", "is": "a saddle", "energy_eV": 0.32, "lengths_Å": {"Ga49–F97": 3.82, "F99–H98": 1.61, "As59–H100": 1.74, "F97–H98": 0.95, "F99–H100": 1.17}, "angles_deg": {"H98–F97–Ga49": 85, "F97–H98–F99": 174, "H100–F99–H98": 100, "F99–H100–As59": 166}, "imaginary_wavenumber_per_cm": 310, "stiff_vibrations_per_cm": [2122, 2229, 3555, 3723], "bonded_neighbours_Å": {"Ga49": "O61 1.81, As59 2.43, As55 2.44, As43 2.45", "As59": "H77 1.52, H100 1.74, Ga49 2.43, Ga38 2.44", "F97": "H98 0.95", "H98": "F97 0.95", "F99": "H100 1.17, Ga53 2.22", "H100": "F99 1.17, As59 1.74"}, "bader_charges_e": {"Ga49": 1.15, "As59": -0.32, "F97": -0.77, "H98": 0.74, "F99": -0.74, "H100": 0.4}, "gap_eV": {"r²SCAN+rVV10": 2.48, "HSE06-D3(BJ)": 2.95}, "dipole_e_Å": -0.2, "other_bonds_since_the_reactants": "Ga53–F99 formed, and Ga53–As59 parted"}, {"state": "intermediate 1", "is": "a minimum", "energy_eV": -0.65, "lengths_Å": {"Ga49–F97": 3.83, "F99–H98": 1.53, "As59–H100": 1.5, "F97–H98": 0.96, "F99–H100": 2.46}, "stiff_vibrations_per_cm": [2103, 2234, 2268, 3360, 3681], "bonded_neighbours_Å": {"Ga49": "O61 1.80, As55 2.45, As43 2.47, As59 2.47", "As59": "H100 1.50, H77 1.51, Ga38 2.47, Ga49 2.47", "F97": "H98 0.96", "H98": "F97 0.96", "F99": "Ga53 1.84", "H100": "As59 1.50"}, "bader_charges_e": {"Ga49": 1.2, "As59": 0.17, "F97": -0.78, "H98": 0.75, "F99": -0.79, "H100": -0.17}, "gap_eV": {"r²SCAN+rVV10": 2.58, "HSE06-D3(BJ)": 3.05}, "dipole_e_Å": -0.29, "other_bonds_since_the_reactants": "Ga53–F99 formed, and Ga53–As59 parted"}, {"state": "saddle 2", "is": "a saddle", "energy_eV": 0.63, "lengths_Å": {"Ga49–F97": 2.79, "F99–H98": 1.17, "As59–H100": 1.51, "F97–H98": 1.12, "F99–H100": 2.15}, "angles_deg": {"H98–F97–Ga49": 118, "F97–H98–F99": 174, "H100–F99–H98": 81, "F99–H100–As59": 132}, "imaginary_wavenumber_per_cm": 53, "stiff_vibrations_per_cm": [1462, 2125, 2148, 2225, 3631], "bonded_neighbours_Å": {"Ga49": "O61 1.79, As59 2.46, As43 2.47, As55 2.48", "As59": "H77 1.51, H100 1.51, Ga38 2.45, Ga49 2.46", "F97": "H98 1.12", "H98": "F97 1.12, F99 1.17", "F99": "H98 1.17", "H100": "As59 1.51"}, "bader_charges_e": {"Ga49": 1.23, "As59": 0.14, "F97": -0.81, "H98": 0.72, "F99": -0.79, "H100": -0.16}, "gap_eV": {"r²SCAN+rVV10": 2.57, "HSE06-D3(BJ)": 3.04}, "dipole_e_Å": -0.56, "other_bonds_since_the_reactants": "Ga53–As59 parted"}, {"state": "the path's end", "is": "a minimum", "energy_eV": 0.21, "lengths_Å": {"Ga49–F97": 1.91, "F99–H98": 0.98, "As59–H100": 1.52, "F97–H98": 1.44, "F99–H100": 2.82}, "stiff_vibrations_per_cm": [2082, 2165, 2205, 2941, 3781], "bonded_neighbours_Å": {"Ga49": "O61 1.82, F97 1.91, As55 2.48, As59 2.52, As43 2.76", "As59": "H77 1.51, H100 1.52, Ga38 2.45, Ga49 2.52", "F97": "Ga49 1.91", "H98": "F99 0.98", "F99": "H98 0.98", "H100": "As59 1.52"}, "bader_charges_e": {"Ga49": 1.45, "As59": 0.16, "F97": -0.78, "H98": 0.75, "F99": -0.79, "H100": -0.25}, "gap_eV": {"r²SCAN+rVV10": 2.51, "HSE06-D3(BJ)": 2.98}, "dipole_e_Å": -0.18, "other_bonds_since_the_reactants": "Ga53–As59 parted"}, {"state": "the surface after the step", "is": "a minimum", "lengths_Å": {"Ga49–F97": 1.79, "As59–H100": 1.54}, "stiff_vibrations_per_cm": [2022, 2141, 2214, 3820], "bonded_neighbours_Å": {"Ga49": "F97 1.79, O61 1.81, As55 2.40, As59 2.51", "As59": "H77 1.51, H100 1.54, Ga49 2.51, Ga38 2.52", "F97": "Ga49 1.79", "H100": "As59 1.54"}, "bader_charges_e": {"Ga49": 1.51, "As59": 0.24, "F97": -0.76, "H100": -0.3}, "gap_eV": {"r²SCAN+rVV10": 2.4, "HSE06-D3(BJ)": 2.86}, "band_edges_from_the_vacuum_eV": {"r²SCAN+rVV10": {"highest_filled": -5.58, "lowest_empty": -3.19}, "HSE06-D3(BJ)": {"highest_filled": -5.84, "lowest_empty": -2.98}}, "dipole_e_Å": -0.01, "other_bonds_since_the_reactants": "As43–Ga49 and Ga53–As59 parted"}, {"state": "the leaving gas", "is": "a molecule of HF", "lengths_Å": {"F99–H98": 0.92}, "stiff_vibrations_per_cm": [4094], "bonded_neighbours_Å": {"H98": "F99 0.92", "F99": "H98 0.92"}, "bader_charges_e": {"H98": 0.72, "F99": -0.72}, "homo_lumo_gap_eV": {"r²SCAN+rVV10": 9.73, "HSE06-D3(BJ)": 10.74}}]}, "structures": {"about": "Positions in Å of the reacting groups and the atoms that hold them, with the vacuum along +z. The minima and saddles are r²SCAN+rVV10's. The slab is periodic in its plane, so two bonded atoms may be printed a cell apart.", "the path's start": "Ga38 2.01 14.12 13.99; As43 4.03 9.92 13.98; Ga49 3.99 11.27 16.03; Ga53 -0.03 11.24 16.10; As55 5.98 12.68 15.89; As59 1.98 12.64 15.93; O61 4.24 10.16 17.46; O71 0.44 16.08 17.52; H77 2.03 13.55 17.13; F97 -0.11 12.59 18.69; H98 -0.56 13.45 18.72; F99 -1.17 14.78 18.58; H100 -0.35 15.40 18.10", "saddle 1": "Ga38 2.01 14.15 13.97; As43 3.98 9.90 13.99; Ga49 3.97 11.25 16.02; Ga53 -0.47 10.92 16.21; As55 5.95 12.66 15.87; As59 2.20 12.93 16.08; O61 4.15 10.06 17.37; O71 -0.22 15.77 17.49; H77 2.95 13.99 16.87; F97 2.01 10.57 19.23; H98 1.33 11.09 18.84; F99 0.27 11.98 18.00; H100 0.99 12.52 17.25", "saddle 2": "Ga38 2.00 14.19 13.95; As43 3.98 9.91 14.02; Ga49 3.96 11.15 16.16; Ga53 -0.37 10.91 15.99; As55 5.96 12.61 15.97; As59 2.31 12.97 16.06; O61 4.00 9.80 17.34; O71 -0.33 15.77 17.43; H77 2.91 14.04 16.95; F97 3.00 11.91 18.67; H98 1.90 11.96 18.82; F99 0.73 12.00 18.85; H100 1.05 12.71 16.84", "the path's end": "Ga38 2.03 14.20 13.88; As43 3.99 10.03 14.15; Ga49 4.01 11.28 16.61; Ga53 -0.34 10.97 16.00; As55 5.98 12.65 15.99; As59 2.26 12.99 16.00; O61 4.03 9.54 17.15; O71 -0.18 15.73 17.42; H77 2.58 14.10 16.97; F97 3.84 11.93 18.40; H98 2.50 11.91 18.89; F99 1.54 11.88 19.11; H100 0.85 12.73 16.51"}, "run_times": ["search for the step's paths with the learned potential PET-MAD and D3(BJ) (100 atoms): 3,302 s on 16 vCPUs (AMD EPYC).", "starts for a second search with the learned potential PET-MAD and D3(BJ) (100 atoms): 172 s on 8 vCPUs (Intel Xeon).", "searches for saddles and their ends with a learned potential, and not DFT (100 atoms): 82 s on one shared H100.", "r²SCAN+rVV10 relaxation, with the learned potential PET-MAD choosing the steps, 11 runs (96 to 100 atoms): 80 to 357 s each on 16 vCPUs (AMD EPYC, AMD EPYC 9755, Intel Xeon).", "r²SCAN+rVV10 single point, with a search for lower electronic states, 16 runs (96 to 100 atoms): 157 to 517 s each on 16 vCPUs (AMD EPYC, Intel Xeon).", "r²SCAN+rVV10 relaxation of a molecule in the DFT code, with the learned potential PET-MAD choosing the steps, 2 runs (2 atoms): 11 to 17 s each on 8 vCPUs (AMD EPYC).", "r²SCAN+rVV10 single point of a molecule in the DFT code, with a search for lower electronic states, 2 runs (2 atoms): 17 to 24 s each on 8 vCPUs (AMD EPYC).", "r²SCAN+rVV10 search for saddles and their ends in the DFT code, with the learned potential PET-MAD choosing the steps (100 atoms): 8,511 s on 16 vCPUs (AMD EPYC).", "search for the lowest product with the learned potential PET-MAD and D3(BJ), 2 runs (98 to 100 atoms): 330 to 546 s each on 16 vCPUs (AMD EPYC, Intel Xeon).", "first guesses at the step's saddles with the learned potential PET-MAD and D3(BJ) (98 atoms): 191 s on 16 vCPUs (Intel Xeon).", "relaxations with a learned potential, and not DFT (98 atoms): 61 s on one shared H100.", "checks of the proposed structures with the learned potential PET-MAD and D3(BJ) (98 atoms): 13 s on 8 vCPUs (Intel Xeon).", "rev-vdW-DF2 single point, with a search for lower electronic states, 3 runs (96 to 100 atoms): 127 to 193 s each on 16 vCPUs (AMD EPYC, Intel Xeon).", "RPBE single point, with a search for lower electronic states, 3 runs (96 to 100 atoms): 96 to 224 s each on 16 vCPUs (AMD EPYC, Intel Xeon, Intel Xeon 6975P-C).", "HSE06-D3(BJ) single point, with a search for lower electronic states, 2 runs (98 to 100 atoms): 29 s each on one H100.", "ωB97M-V single point, with a search for lower electronic states, 3 runs (96 to 100 atoms): 78 to 83 s each on one H100.", "rev-vdW-DF2 single point of a molecule in the DFT code, with a search for lower electronic states, 2 runs (2 atoms): 9 to 14 s each on 8 vCPUs (AMD EPYC, Intel Xeon).", "RPBE single point of a molecule in the DFT code, with a search for lower electronic states, 2 runs (2 atoms): 6 to 8 s each on 8 vCPUs (AMD EPYC, Intel Xeon).", "HSE06-D3(BJ) single point of a molecule in the DFT code, with a search for lower electronic states, 2 runs (2 atoms): 12 to 17 s each on 8 vCPUs (AMD EPYC, Intel Xeon).", "ωB97M-V single point of a molecule in the DFT code, with a search for lower electronic states, 2 runs (2 atoms): 30 to 52 s each on 8 vCPUs (AMD EPYC, Intel Xeon).", "HSE06-D3(BJ) single point, with a search for lower electronic states (96 atoms): 1,103 s on 16 vCPUs (Intel Xeon).", "a run of the DFT code that needed more memory (96 atoms): 2,908 s on 16 vCPUs (AMD EPYC 9755).", "rev-vdW-DF2 single points on 5 structures in the DFT code, with a search for lower electronic states (100 atoms): 690 s on 16 vCPUs (AMD EPYC).", "RPBE single points on 5 structures in the DFT code, with a search for lower electronic states (100 atoms): 642 s on 16 vCPUs (Intel Xeon).", "HSE06-D3(BJ) single points on 5 structures in the DFT code, with a search for lower electronic states (100 atoms): 138 s on one H100.", "ωB97M-V single points on 5 structures in the DFT code, with a search for lower electronic states (100 atoms): 388 s on one H100.", "r²SCAN+rVV10 force constants by finite differences in the DFT code, 7 runs (96 to 100 atoms): 1,406 to 3,520 s each on 16 vCPUs (AMD EPYC, Intel Xeon, Intel Xeon 6975P-C).", "r²SCAN+rVV10 force constants by finite differences in the DFT code, 2 runs (2 atoms): 25 to 41 s each on 8 vCPUs (AMD EPYC, Intel Xeon)."]}